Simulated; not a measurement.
{"formula": "Cs2AgVS4", "space_group": "Fddd", "property": "relaxed structure and ground state", "method": {"name": "r²SCAN0", "program": "dft", "in_general": "The crystal is relaxed with density functional theory in a plane-wave PAW code, using r²SCAN0, a hybrid of r²SCAN with a quarter of exact exchange, with spin. DFT starts from a learned potential's guess (PET-MAD or PET-OMat) where that lies near the starting structure, and from the starting structure too where the guess goes far. A few collinear magnetic orders are tried wherever a moment survives, and the relaxation keeps the starting symmetry unless such an order lowers it. All this is at 0 K, for perfectly ordered crystals, without zero-point energy, spin–orbit coupling, a Hubbard U or long-range dispersion forces. Here r²SCAN relaxes each crystal first and searches its magnetic orders. r²SCAN0 then relaxes it again on a coarser k-mesh, and its energy is corrected to the usual mesh by the change that r²SCAN shows between the two. In HSE06, where we tested it, that leaves an error of about 2 meV per atom in an insulator, and up to 20 in a metal. Where both functionals give a crystal no moments and a gap of over 0.15 eV, and r²SCAN shows that the coarser mesh displaces its structure, that is corrected in the same way."}, "values": {"volume_Å3_per_atom": 31.67, "density_g_per_cm3": 3.62, "band_gap_eV": 3.37, "least_direct_gap_eV": 3.57, "magnetic_order": "none"}, "structure": {"origin_choice": 2, "cell": {"a": 5.888, "b": 14.111, "c": 24.394}, "sites": [["Cs", "16g", 0.125, 0.125, 0.4455], ["Ag", "8a", 0.125, 0.125, 0.125], ["V", "8b", 0.125, 0.125, 0.625], ["S", "32h", 0.0747, 0.2844, 0.9269]], "relaxed_in": "r²SCAN0", "starting_structure": "a measured one from the Crystallography Open Database", "before_relaxation": {"space_group": "Fddd", "origin_choice": 2, "cell": {"a": 5.846, "b": 13.943, "c": 24.241}, "sites": [["Cs", "16g", 0.125, 0.125, 0.446], ["Ag", "8a", 0.125, 0.125, 0.125], ["V", "8b", 0.125, 0.125, 0.625], ["S", "32h", 0.0788, 0.2821, 0.9278]]}}, "measured": ["Measured at an unlisted temperature: a = 5.846 Å, b = 13.943 Å and c = 24.241 Å (Tillinski et al., Zeitschrift für anorganische und allgemeine Chemie, 1998; COD 1509287). The relaxed volume is 2.6% larger. In the measured cell, the relaxed fractional coordinates put every atom within 0.05 Å of its measured place."], "notes_on_the_results": {"notes": ["Relaxed Cs₂AgVS₄: space group Fddd, 16 atoms in the primitive cell, 31.67 Å³ per atom, 3.62 g/cm³", "Neighbours: Cs has 8 S at 3.50 to 3.97 Å. Ag has 4 S at 2.52 Å and 2 V at 2.94 Å [AgS₄ tetrahedron, angles 91 to 120°]. V has 4 S at 2.15 Å and 2 Ag at 2.94 Å [VS₄ tetrahedron, angles 107 to 114°]. S has 1 V at 2.15 Å, 1 Ag at 2.52 Å (V–S–Ag 78°) and 4 Cs at 3.50 to 3.97 Å.", "Formation energy: −1.225 eV per atom, from bcc Cs (space group Im-3m), fcc Ag (space group Fm-3m), bcc V (space group Im-3m) and orthorhombic S₈ (space group Fddd).", "Magnetism: no moments.", "r²SCAN had relaxed the crystal to 31.64 Å³ per atom.", "Band gap (r²SCAN0): 3.37 eV, indirect, from a point near k = (0.51, 0, 0.05) to Γ. The least direct gap is 3.57 eV, at a point near k = (0.5, 0, 0.05). On this structure r²SCAN's gap is 1.64 eV, and its least direct gap is 1.85 eV. Here k is in the reciprocal axes of the conventional cell."]}, "run_times": {"this_calculation": ["r²SCAN single point, 4 runs (16 atoms): from 8 s (15 k-points) to 41 s (80 k-points) on 4 vCPUs (AMD EPYC), summing to 91 s.", "r²SCAN relaxation (16 atoms, 20 k-points, 5 steps): 16 s on 4 vCPUs (AMD EPYC).", "r²SCAN0 relaxation (16 atoms, 15 k-points, 4 steps): 50 s on 16 vCPUs (AMD EPYC).", "r²SCAN single point with band energies, 3 runs (16 atoms, 20 k-points): from 6 s (bands at 29 k-points) to 8 s (bands at 55 k-points) on 16 vCPUs (AMD EPYC), summing to 22 s.", "r²SCAN0 single point with band energies (16 atoms, 24 k-points, bands at 2 k-points): 22 s on 32 vCPUs (AMD EPYC).", "Together these used 38 vCPU-minutes."]}}